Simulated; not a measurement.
{"step": "TiCpCl3* → TiCl3* + (Cp)*", "abbreviations": {"Cp": "cyclopentadienyl, C5H5"}, "face": "Ti₅Si₃(0001)", "about": "Part of a network of reactions for the thermal atomic layer deposition of Ti5Si3 on itself. The slab was cut from the crystal at rev-vdW-DF2's lattice (a = 7.444, c = 5.105 Å), and is 7.7 Å thick, with its lowest 53% of atoms held and Si and Ti outermost. In rev-vdW-DF2 it had the lowest surface energy of 13 endings of 3 low-index faces that aren't polar, each in its smallest cell, at chemical potentials midway between those of the film's equilibria with its two neighbouring solids. It's a magnet in rev-vdW-DF2, with up to 0.3 μB on an atom, and the learned potentials that proposed its structures take no spin. In rev-vdW-DF2's tests of this slab with Cl, CO and an adatom, a finer k-mesh than the energies' moved an energy of adsorption by up to 0.005 eV (0.2%), and more held layers by 0.08 eV (3.8%), where the percentages are of those energies' mean size. The moments lie in the slab's held underside, and the calculated crystal has none. They vary by a few μB a cell with the method and the k-mesh, at little cost in energy. r²SCAN+rVV10 would make the clean slab a stronger magnet, and 10 meV an atom lower than without spin, but that state isn't used.", "method": "Plane-wave PAW DFT in our DFT code. rev-vdW-DF2 made the structures and vibrations, from starts that learned potentials proposed, and r²SCAN+rVV10, optB88-vdW and RPBE are single points on those structures. optB88-vdW is close kin to rev-vdW-DF2, so their agreement shows little, and RPBE has no dispersion, so it binds large fragments too weakly. A star marks what is adsorbed. Each fragment is alone in its cell on a clean face, where a film that grows is crowded and rough. Energies are electronic, with no zero-point energy unless they say so. The slab is Ti54Si36, with its lowest 48 atoms held, in a cell of 1.44 nm² by 27.5 Å, with a dipole correction. Its k-mesh is 2×2 shifted for structures and 3×3 shifted for energies, which are extrapolated from a Gaussian smearing of 0.2 eV. Each energy had a search for lower electronic states. rev-vdW-DF2's also tested for a magnet, and the other methods have spin only where it found one. Wavenumbers are with the slab held still, so by the reduced mass the stretch of a bond to one of its atoms is too low, by up to about half where that atom is much the lighter. Reactants and products are each at their lowest found, and apart, from runs that aren't among those timed here. For a metal complex that any cycle doses, a whole silane, H2, O2, O3 and N2O, that is only among the forms in which it lands from the gas. Free molecules and solids were relaxed in rev-vdW-DF2 too, in cells and meshes of their own, and each method has one cutoff for them and the slab. Atoms count as bonded within 1.22 times the sum of their covalent radii plus 0.1 Å, and hollows of different stacking aren't told apart.", "search": "The learned potential PET-MAD began 32 scans, and refined the lowest, which it also tried at 24 other places. Another learned potential climbed from 32 copies of the lowest tops. DFT tried 2 of the lowest paths, and a lower one may exist. Moves between sites and conformers are taken to be faster than the step. One calculator jumped between all these structures, which is the likely cause of any warning on its trajectory's energy.", "known_errors": ["Against 15 barriers of small molecules on Ru, Rh, Ir and NiAl, derived from measurements (three are those of functionals that match molecular beams, one of them RPBE), the mean absolute error was 0.41 eV (46% of the mean size) in rev-vdW-DF2, 0.50 (55%) in r²SCAN+rVV10, 0.35 (39%) in optB88-vdW and 0.16 (18%) in RPBE. On average rev-vdW-DF2 put the 7 from the gas 0.56 eV (77%) too low, the 5 splittings on the surface 0.29 eV (31%) too low and the 3 recombinations 0.28 eV (22%) too high. In rev-vdW-DF2, 29 differences between them of over 0.2 eV (0.87 on average) were 58% off, and 86% had the right sign. So rev-vdW-DF2 missed our pass mark (0.2 eV and 25%, with differences under 50% off and 85% right in sign). RPBE met it. Trends between faces are barely tested. No measured case had a halogen, a precursor or a large ligand, or was on Mo or a silicide.", "In all 26 whole reactions that were checked against tabulated enthalpies (of metal halides, carbonyls and RuO₄), all four methods put the way from the gaseous precursor to the film too far uphill, by a mean 1.6 to 1.9 eV a molecule (47% to 57% of the mean size). Their spread doesn't show this error, and how it's shared among the steps is unknown.", "A random 162 steps were searched again on PET-MAD alone, about three times as hard and from another seed. In rev-vdW-DF2 its top was over 0.1 eV lower (about 14% of a typical barrier) in 24, and that much higher in 11. Only 10 of the lower ones were converged saddles that lead to the products, and those were at most 0.5 eV lower.", "As a test of the program alone, VASP made r²SCAN+rVV10 single points on the same structures for 1099 steps of smaller fragments without spin. Its barriers differed from our DFT code's by a mean 0.004 eV (0.6% of their mean size), and by at most 0.03."], "outcome": "The top is a saddle that was converged on DFT's forces, with a negative curvature along its mode. DFT relaxations from its two sides gave the structures before and after it. Those could stop at 0.05 eV/Å, so either may be a shelf and no true minimum. The saddle's mode hardly changes the reacting Ti–C distance, so it's mainly another motion, such as a turn, a slide or an approach to the slab.", "top_above_the_reactants_eV": {"rev-vdW-DF2": 1.34, "r²SCAN+rVV10": 1.42, "optB88-vdW": 1.3, "RPBE": 1.49, "range": "0.19 eV, 14% of their mean size (0.12 eV without RPBE)"}, "top_above_the_free_molecule_eV": {"rev-vdW-DF2": -1.23, "r²SCAN+rVV10": -1.28, "optB88-vdW": -1.29, "RPBE": 0.45, "range": "1.74 eV, 164% of their mean size (0.06 eV without RPBE)", "signs": "differ, but only by RPBE's"}, "reaction_energy_eV": {"rev-vdW-DF2": -1.88, "r²SCAN+rVV10": -1.84, "optB88-vdW": -1.69, "RPBE": -1.31, "range": "0.57 eV, 34% of their mean size (0.19 eV without RPBE)", "signs": "agree"}, "rates": {"about": "By transition-state theory, at kT/h over the highest in free energy of the top and the two sides, with no tunnelling, diffusion or count of equivalent paths. Where two fragments meet, a constant is per site, and is to be multiplied by both coverages. The adsorbate's atoms vibrate harmonically on a rigid slab, with imaginary modes and those under 50 cm⁻¹ raised to that, which understates the entropy of what is loosely bound.", "°C": [200, 300, 400], "forward": {"rev-vdW-DF2_zero_point_change_to_the_top_eV": -0.09, "rev-vdW-DF2_prefactor_over_the_top_at_300_°C_per_s": "1.8e+13", "log10_rate_constant_per_s": {"rev-vdW-DF2": [-0.1, 2.3, 4.0], "r²SCAN+rVV10": [-0.9, 1.6, 3.4], "optB88-vdW": [0.3, 2.6, 4.2], "RPBE": [-1.7, 1.0, 2.9], "range": [2.0, 1.6, 1.3], "range_without_RPBE": [1.2, 1.0, 0.8]}}, "backward": {"rev-vdW-DF2_zero_point_change_to_the_top_eV": 0.0, "rev-vdW-DF2_prefactor_over_the_top_at_300_°C_per_s": "2.6e+13", "log10_rate_constant_per_s": {"rev-vdW-DF2": [-20.9, -14.9, -10.7], "r²SCAN+rVV10": [-21.3, -15.2, -10.9], "optB88-vdW": [-18.5, -12.9, -9.0], "RPBE": [-16.4, -11.2, -7.5], "range": [4.9, 4.0, 3.4], "range_without_RPBE": [2.8, 2.3, 1.9]}}, "from_the_gas": {"about": "Of an ideal gas that is trapped at every collision, and then either leaves or takes this step, on 15 sites a nm².", "collisions_per_site_and_s_at_10_Pa": [5500.0, 5000.0, 4600.0], "log10_chance_per_collision": {"rev-vdW-DF2": [0.0, 0.0, 0.0], "r²SCAN+rVV10": [0.0, 0.0, 0.0], "optB88-vdW": [0.0, 0.0, 0.0], "RPBE": [-9.8, -8.9, -8.2], "range": [9.8, 8.9, 8.2], "range_without_RPBE": [0.0, 0.0, 0.0]}}}, "in_rev-vdW-DF2": {"apart": {"TiCpCl3*": "Ti to 2 Ti; Cl to 1 Ti (×3)", "TiCl3*": "Ti to 3 Si and 4 Ti; Cl to 1 Ti (×3)", "(Cp)*": "C to 2 Ti (×2); C to 1 Ti (×3)"}, "along_the_path": {"before": {"eV_against_the_top_on_the_structures_mesh": -1.05, "parting_Ti1–C6_Å": 2.37, "bonded": "Ti to 2 Ti; C to 1 Ti; H to 1 Ti; Cl to 1 Ti (×2)"}, "top": {"eV_against_the_top_on_the_structures_mesh": 0.0, "parting_Ti1–C6_Å": 2.25, "bonded": "Ti to 1 Si and 2 Ti; C to 1 Ti; Cl to 1 Ti (×2)"}, "after": {"eV_against_the_top_on_the_structures_mesh": -1.77, "parting_Ti1–C6_Å": 4.05, "bonded": "Ti to 1 Si and 3 Ti; C to 1 Ti (×5); Cl to 1 Ti (×3)"}}, "at_the_top": {"bonds_to_the_slab_Å": {"Ti1–Ti(s)": [3.02, 3.02], "Ti1–Si(s)": [3.07], "C10–Ti(s)": [2.43], "Cl12–Ti(s)": [2.41], "Cl14–Ti(s)": [2.43]}, "own_bonds_Å": {"C2–C4": 1.39, "Ti1–C6": 2.25, "C4–C6": 1.44, "C6–C8": 1.43, "C2–C10": 1.44, "C8–C10": 1.41, "Ti1–Cl12": 2.36, "Ti1–Cl13": 2.25, "Ti1–Cl14": 2.37}, "bader_charge_e": -0.89, "bader_charges_e": {"Ti1": 1.45, "C2": -0.06, "C4": -0.07, "C6": -0.28, "C8": -0.09, "C10": -0.25, "Cl12": -0.64, "Cl13": -0.57, "Cl14": -0.64}, "work_function_eV": {"clean": 4.54, "with_it": 4.7}, "d_band_centre_of_the_bonded_atoms_when_clean_eV": 0.95, "moment_of_the_cell_μB": {"clean": 2.07, "with_it": 1.09}, "largest_move_of_a_slab_atom_Å": 0.32, "wavenumbers_cm-1": "101i 45 52 58 64 74 90 122 129 144 160 192 217 229 257 293 334 371 584 604 649 722 738 815 821 847 871 982 993 1034 1050 1108 1231 1327 1345 1394 1419 3044 3057 3127 3146 3155", "structure_Å": "Ti1 0.00 0.00 2.49; C2 -1.12 -3.31 2.98; H3 -1.99 -3.92 2.75; C4 -1.07 -2.24 3.87; H5 -1.90 -1.85 4.45; C6 0.28 -1.74 3.90; H7 0.70 -1.08 4.67; C8 1.06 -2.54 3.01; H9 2.13 -2.49 2.89; C10 0.20 -3.51 2.45; H11 0.57 -4.44 2.00; Cl12 -2.34 0.05 2.23; Cl13 -0.05 1.95 3.63; Cl14 2.35 0.18 2.28; Ti(s) -1.62 -0.15 -0.06; Ti(s) 1.66 -0.14 -0.02; Si(s) 0.01 1.81 0.01; Ti(s) 0.03 -2.88 0.11"}}, "notes": ["TiCpCl3* is taken as it lands from the gas, with no full bond from its Ti to the slab. A form with one may be much lower, and may be the one in which it lands on another face."], "doubts": ["Some of these results are doubtful; see the notes after them."], "notes_on_the_results": {"doubts": ["TiCpCl3* has no spin in r²SCAN+rVV10, which would make the slab a stronger magnet. Its energy includes rev-vdW-DF2's change with spin less the clean slab's, of -0.01 eV.", "TiCpCl3* had the program's warning on its electronic state: unconfirmed state.", "TiCl3* has no spin in r²SCAN+rVV10, which would make the slab a stronger magnet. Its energy includes rev-vdW-DF2's change with spin less the clean slab's, of -0.03 eV.", "TiCl3* had the program's warning on its electronic state: changed order, unconfirmed state.", "(Cp)* has no spin in r²SCAN+rVV10, which would make the slab a stronger magnet. Its energy includes rev-vdW-DF2's change with spin less the clean slab's, of -0.02 eV.", "(Cp)* had the program's warning on its electronic state: unconfirmed state.", "The top has no spin in r²SCAN+rVV10, which would make the slab a stronger magnet. Its energy includes rev-vdW-DF2's change with spin less the clean slab's, of -0.01 eV.", "The top had the program's warning on its electronic state: unconfirmed state.", "On PET-MAD the molecule broke as it landed in 40 of 112 tries, so it probably also has a faster way to split than this one."]}, "run_times": ["a search for a fragment's poses with the learned potential PET-MAD (104 atoms): 1,333 s on 16 vCPUs (AMD EPYC).", "a search for a step's saddles with the learned potential PET-MAD (104 atoms): 3,242 s on 16 vCPUs (Intel Xeon).", "rev-vdW-DF2 search for a saddle and its ends in our DFT code, with the learned potential PET-MAD choosing the steps (104 atoms): 7,922 s on 16 vCPUs (Intel Xeon).", "rev-vdW-DF2 relaxation of a slab in our DFT code (90 atoms): 360 s on 16 vCPUs (AMD EPYC).", "rev-vdW-DF2 single point on a slab in our DFT code, with a search for lower electronic states, 4 runs (90 to 104 atoms): 103 to 3,225 s each on 16 vCPUs (AMD EPYC, Intel Xeon).", "r²SCAN+rVV10 single point on a slab in our DFT code, with a search for lower electronic states, 2 runs (90 to 104 atoms): 168 to 231 s each on 16 vCPUs (AMD EPYC).", "optB88-vdW single point on a slab in our DFT code, with a search for lower electronic states (90 atoms): 2,312 s on 16 vCPUs (Intel Xeon).", "RPBE single point on a slab in our DFT code, with a search for lower electronic states (90 atoms): 973 s on 16 vCPUs (AMD EPYC).", "searches for saddles and their ends with a learned potential, and not DFT (104 atoms): 48 s on one shared H100.", "rev-vdW-DF2 single point on a slab in our DFT code, with a search for lower electronic states (104 atoms): 6,409 s on 32 vCPUs (Intel Xeon).", "optB88-vdW single point on a slab in our DFT code, with a search for lower electronic states (104 atoms): 549 s on 32 vCPUs (AMD EPYC).", "RPBE single point on a slab in our DFT code, with a search for lower electronic states (104 atoms): 527 s on 32 vCPUs (AMD EPYC).", "rev-vdW-DF2 force constants of an adsorbate by finite differences in our DFT code, 3 runs (104 atoms): 2,281 to 2,967 s each on 16 vCPUs (AMD EPYC, Intel Xeon)."]}